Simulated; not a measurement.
{"formula": "ErPdIn", "space_group": "P-62m", "property": "orbital make-up of the electronic states", "method": {"name": "r²SCAN, with Löwdin's projections of the states", "program": "our DFT code", "known_error": "In our tests on 61 crystals, our DFT code and VASP agreed within 0.05 eV on a centre and 1 point on a share nine times in ten, but another choice of orbitals often changes a share by 10 to 60% of itself, and typically moves a centre by 0.1 eV, or by 0.3 for an early metal's d and 0.7 for a metal's p."}, "notes": ["Our DFT code projects the states on free atoms' orbitals, made orthogonal by Löwdin's method, and our own script averages over energy, so counts and shares are approximate.", "A shell's centre is the mean energy of the middle 80% of its filled states, over all its element's atoms, and its marks are the means around their 10% and 90% points. Its count includes its share of the bonds, so a formally empty shell has one too.", "Energies are from the Fermi level, and states are counted down to −12 eV, or −17 for Er 5d, In 5s and In 5p. A shell may have gaps between its marks, so its centre is a mean and needn't be a level. Weight in a distant band can pull a mark far out, and the centre too.", "Densities of states are of both spins, and are converged to about 5%, except beside narrow peaks and in dips. Those at the Fermi level are averaged over about 0.1 eV, so beside a steep edge they take in its tail.", "The rest of the states lies in shells that aren't named, such as most elements' outer s, or in no orbital, as between the atoms. Most metals' empty p shells aren't projected on, so their neighbours' counts and shares take in part of that weight.", "The d shell of Er is wide enough to take in part of the neighbours' states, so its weight in the filled states and at the Fermi level can be too high.", "These states are calculated without spin–orbit coupling, which would split In 5p.", "The remaining notes are on the crystal's structure and ground state.", "Er is calculated as trivalent, with its 4f electrons held in the core, so their moment and levels are left out. Its PAW file is pslibrary's, regenerated with an added f projector that was set by agreement with VASP."], "caution": "The crystal's structure or ground state is in some doubt; see the notes after the results.", "values": {"filled_shells": {"Er 5d": {"electrons_per_atom": 2.0, "centre_eV": -2.36, "lower_mark_eV": -5.6, "upper_mark_eV": -0.2}, "Pd 4d": {"electrons_per_atom": 9.3, "centre_eV": -3.41, "lower_mark_eV": -4.2, "upper_mark_eV": -2.4}, "In 5s": {"electrons_per_atom": 1.1, "centre_eV": -5.89, "lower_mark_eV": -7.8, "upper_mark_eV": -1.8}, "In 5p": {"electrons_per_atom": 2.3, "centre_eV": -2.45, "lower_mark_eV": -5.5, "upper_mark_eV": -0.3}}, "states_at_the_fermi_level_per_eV_per_atom": 0.71, "mean_states_per_eV_per_atom_in_ranges_from_the_fermi_level": {"−1.5 to 0 eV": 0.51, "−0.3 to 0 eV": 0.67, "0 to 0.3 eV": 0.55, "0 to 1.5 eV": 0.39}, "shares_at_the_fermi_level_percent": {"Er 5d": 46, "In 5p": 35, "Pd 4d": 8, "In 5s": 1, "the rest": 10}, "states_at_the_fermi_level_per_eV_per_atom_of_its_element": {"Er 5d": 0.98, "Pd 4d": 0.17, "In 5s": 0.026, "In 5p": 0.74}}, "structure": {"cell": {"a": 7.653, "c": 3.757}, "sites": [["Er", "3f", 0.4069, 0, 0], ["Pd", "1a", 0, 0, 0], ["Pd", "2d", "1/3", "2/3", 0.5], ["In", "3g", 0.7387, 0, 0.5]], "relaxed_in": "r²SCAN", "starting_structure": "a calculated one from the Materials Project"}, "ground_state": {"method": "r²SCAN", "program": "our DFT code", "energy_above_hull_meV_per_atom": 0, "magnetic_order_without_4f_moments": "none"}, "notes_on_the_results": {"notes": ["Within 1.5 eV of the Fermi level the density of states, per eV and atom and averaged over about 0.1 eV, is highest (0.71) at −0.10 eV. It stays above half of that from −1.38 to +0.58 eV. Within 1.5 eV of the Fermi level it is lowest (0.25) at +0.95 eV.", "The remaining notes are on the crystal's structure and ground state.", "Learned potentials relaxed some other structures of this formula and put them higher, and DFT didn't calculate them, so one may still be lower."]}, "run_times": {"this_property": ["Our DFT code, r²SCAN single point with density of states (9 atoms, 360 k-points, 1,800-point k-mesh for the density of states): 31 s on 16 vCPUs (AMD EPYC)."]}}